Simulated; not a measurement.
{"formula": "Tl3NbS4", "space_group": "I-43m", "property": "Seebeck coefficient against doping and temperature", "of": {"carriers": "electrons"}, "method": {"name": "Boltzmann equation at a constant relaxation time, on r²SCAN's bands with spin–orbit coupling and without rVV10", "program": "The DFT code and BoltzTraP2 26.3.1", "known_error": "In our only tests with gaps over 1 eV in r²SCAN, on three oxides and TiCoSb, whose gaps reach 2.2 eV, it fell short of all 14 measured coefficients, typically by a third."}, "notes": ["BoltzTraP2 interpolated the bands from 94 k-points that symmetry leaves distinct, and misses further points near the edges by about 2 meV.", "Each mass is that of one parabolic band with as many electrons and the same conductivity or Seebeck coefficient.", "While one sign of carrier conducts, the coefficient depends on how the relaxation time changes with energy, and not on its length. The second set of values has scattering in proportion to the density of states, which in doped crystals missed measurements by more, nearly always falling short, and sometimes had the wrong sign.", "Doping only moves the Fermi level in the static crystal's bands, which is crude at 10²¹ per cm³. Phonon drag and polarons are left out, and whether the crystal can be so doped or so heated isn't calculated.", "The remaining notes are on the crystal's structure and ground state.", "The gap in r²SCAN+rVV10 is typically 20 to 30% too narrow, by our tests.", "With spin–orbit coupling a gap in r²SCAN+rVV10 is usually too narrow, so it needn't be nearer the real one than the gap without."], "structure": {"cell": {"a": 7.638}, "sites": [["Tl", "6b", 0, 0.5, 0.5], ["Nb", "2a", 0, 0, 0], ["S", "8c", 0.1726, 0.1726, 0.1726]], "relaxed_in": "r²SCAN+rVV10", "starting_structure": "a calculated one from the Materials Project"}, "values": {"net_doping_per_cm3": [1e+18, 1e+19, 1e+20, 1e+21], "seebeck_coefficient_microvolt_per_K": {"300 K": [-488, -294, -124, -67], "600 K": [-601, -405, -222, -114], "900 K": [-688, -491, -301, -154]}, "seebeck_coefficient_with_scattering_by_density_of_states_microvolt_per_K": {"300 K": [-430, -237, -76, 23], "600 K": [-522, -325, -139, -4], "900 K": [-585, -387, -195, -40]}, "conductivity_over_relaxation_time_1e18_per_ohm_m_s": {"300 K": [0.027, 0.27, 2.5, 17], "600 K": [0.023, 0.23, 2.1, 16], "900 K": [0.018, 0.18, 1.7, 14]}, "fermi_level_above_the_conduction_band_bottom_eV": {"300 K": [-0.08, -0.02, 0.07, 0.25], "600 K": [-0.23, -0.11, 0.03, 0.22], "900 K": [-0.41, -0.23, -0.04, 0.18]}, "conductivity_mass_in_electron_masses": {"300 K": [1.0, 1.1, 1.1, 1.7], "600 K": [1.2, 1.2, 1.3, 1.8], "900 K": [1.5, 1.6, 1.6, 2.0]}, "seebeck_mass_in_electron_masses": {"300 K": [0.96, 0.97, 1.0, 2.3], "600 K": [1.2, 1.2, 1.2, 2.1], "900 K": [1.5, 1.5, 1.6, 2.1]}, "highest_power_factor_over_relaxation_time_1e10_W_per_m_K2_s": {"300 K": 7.4, "600 K": 20, "900 K": 33}, "doping_at_that_power_factor_per_cm3": {"300 K": 1e+21, "600 K": 1e+21, "900 K": 1e+21}, "seebeck_coefficient_at_that_power_factor_microvolt_per_K": {"300 K": -67, "600 K": -114, "900 K": -154}, "with_a_coefficient_of_at_least_100_microvolt_per_K": {"highest_power_factor_over_relaxation_time_1e10_W_per_m_K2_s": {"300 K": 3.8}, "doping_at_that_power_factor_per_cm3": {"300 K": 8e+19}, "seebeck_coefficient_at_that_power_factor_microvolt_per_K": {"300 K": -135}}, "gap_of_these_bands_eV": 2.2}, "ground_state": {"method": "r²SCAN+rVV10", "program": "dft", "energy_above_hull_meV_per_atom": 0, "magnetic_order": "none"}, "notes_on_the_results": {"notes": ["The bands have a gap of 2.20 eV, against a gap of 2.61 eV without spin–orbit coupling.", "Within 0.3 eV of their bottom, the conduction bands have minima at H (one valley). Valleys with a barrier of under 15 meV between them count as one.", "The highest power factor is sought among the dopings of 10¹⁷ to 10²¹ per cm³ that give the coefficient the carriers' own sign, and leave the Fermi level within 0.5 eV of the gap. At 300, 600 and 900 K it is still rising at one of those limits. At 300 K its coefficient is under 100 μV/K in size, so the carriers' own conduction of heat would leave a poor thermoelectric."]}, "run_times": {"this_property": ["r²SCAN single point, 2 runs (8 atoms): 6 s (4×4×4 k-mesh) and 9 s (6×6×6 k-mesh) on 4 vCPUs.", "r²SCAN single point with band energies, 2 runs (8 atoms, 4×4×4 k-mesh): 9 s (bands at 27 k-points) and 10 s (bands at 32 k-points) on 4 vCPUs (AMD EPYC).", "r²SCAN+SOC single point with band energies, 3 runs (8 atoms, 4×4×4 k-mesh): from 9 s (bands at 16 k-points) to 22 s (bands at 71 k-points) on 16 vCPUs, summing to 51 s.", "BoltzTraP2, band interpolation and Boltzmann transport (8 atoms, 22 bands, 94 irreducible k-points): 11 s on 4 vCPUs (AMD EPYC).", "BoltzTraP2, band interpolation and search for valleys (8 atoms, 22 bands, 94 irreducible k-points): 4 s on 4 vCPUs (AMD EPYC).", "Together these used 17 vCPU-minutes."]}}